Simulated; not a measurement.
{"formula": "SnNbF6", "space_group": "C2/m", "property": "Mössbauer parameters", "of": {"nucleus": "119Sn"}, "method": {"name": "r²SCAN", "program": "dft", "known_error": "In our tests its isomer shifts missed 27 measured ones by 0.12 mm/s on average, and its splittings were typically a quarter off, and too large for tin(II)."}, "notes": ["The parameters are for atoms at rest. Velocities are for the γ ray of 23.87 keV. The splitting has the sign of eQVzz, for the excited level's tabulated quadrupole moment Q of −132 mb (Stone, IAEA, INDC(NDS)-0833, 2021).", "The hyperfine field rests on the calculated magnetic order, leaves out its orbital and dipolar parts, and isn't given as a value. At Sb in Pd₂MnSb it was 15% too large (Phys. Rev. C 13, OSTI 7362589).", "The isomer shift is against CaSnO₃ or SnO₂, from the density at the nucleus by a straight line that is fitted to the measured shifts of 27 sites. How well it ranks similar crystals hasn't been tested.", "Spin–orbit coupling is left out, which can move the gradients at and beside Sn. In our tests it moved some heavy elements' by next to nothing, and Bi's in Bi₂Se₃ by over half.", "The gradients are those of the magnetic state, whose order, uneven filling of the orbitals or slight distortion can give a site a gradient or an asymmetry that the structure's symmetry forbids.", "The remaining notes are on the crystal's structure and ground state.", "r²SCAN can choose the wrong magnetic order, or give one to a crystal that really has none."], "caution": "The crystal's structure or ground state is in some doubt; see the notes after the results.", "structure": {"cell": {"a": 9.697, "b": 6.296, "c": 5.795, "beta": 121.13}, "sites": [["Sn", "2a", 0, 0, 0], ["Nb", "2d", 0, 0.5, 0.5], ["F", "4i", 0.2825, 0, 0.1632], ["F", "8j", 0.0557, 0.2699, 0.3298]], "relaxed_in": "r²SCAN", "starting_structure": "a calculated one from the Alexandria database"}, "values": {"sites": {"Sn": {"isomer_shift_mm_per_s": 4.67, "quadrupole_splitting_mm_per_s": 0.16, "Vzz_1e21_V_per_m2": -1.9, "asymmetry": 0.15, "Vzz_axis": "at 13° to its shortest bond (to F)", "contact_hyperfine_field_T": null}}}, "ground_state": {"method": "r²SCAN", "program": "dft", "energy_above_hull_meV_per_atom": 99, "magnetic_order": "ferromagnetic", "kind_of_order_is_decided_in_this_method": false}, "notes_on_the_results": {"notes": ["At Sn the calculation gives a contact hyperfine field of −3.1 T, counted as positive along the crystal's net spin moment.", "By Löwdin's projections, Sn's valence shell holds 1.93 s and 0.80 p electrons, of which the p orbital along the axis of Vzz holds 0.28 electrons, and the two across it 0.26 each on average. These counts move charge from anions to cations, so they compare only between sites with like neighbours, and to about 0.03 electron. In our tests an imbalance of under 0.2 electron followed the gradient poorly. In a few test crystals an s electron was worth about +3.6 mm/s of shift, and a p electron −0.4.", "The remaining notes are on the crystal's structure and ground state.", "The crystal's relaxation began in space group Fm-3m with 8 atoms in the primitive cell, and didn't keep that symmetry.", "The magnetic order is undecided, since the lowest states are too close to rank with confidence.", "The gap depends on the order: in r²SCAN and on the same k-points, another state, with opposed spins and no net moment, has a gap that is 0.16 eV wider.", "Without a U, the gap in r²SCAN of a compound with moments on an open d shell can be several times too narrow."]}, "run_times": {"this_property": ["r²SCAN single point with electric field gradients (32 atoms, 72 k-points, spin-polarised): 85 s on 16 vCPUs (AMD EPYC).", "r²SCAN single point (32 atoms, 72 k-points, spin-polarised): 78 s on 16 vCPUs (AMD EPYC).", "Together these used 43 vCPU-minutes."]}}